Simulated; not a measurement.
{"formula": "La10Ga5Cl4", "space_group": "I4/mcm", "property": "magnetic moments under pressure", "method": {"name": "r²SCAN+rVV10, from cells of slightly less and more volume with the shape and atoms relaxed, at 0 K", "program": "dft", "known_error": "In our tests of r²SCAN on three strongly magnetic metals, the net moment's fall with pressure was within 12% of the measured one in two of them, but three times too small in YFe₂, and in 29 crystals whose d ln m/d ln V was 1 or more, another meta-GGA found no magnetic order in half, and typically differed by a factor of two in the rest."}, "caution": "The crystal's structure or ground state is in some doubt; see the notes after the results.", "structure": {"cell": {"a": 8.028, "c": 31.946}, "sites": [["La", "8f", 0, 0, 0.1524], ["La", "16l", 0.1687, 0.6687, 0.2021], ["La", "16l", 0.1735, 0.6735, 0.0689], ["Ga", "4a", 0, 0, 0.25], ["Ga", "16l", 0.1202, 0.6202, 0.3682], ["Cl", "8f", 0, 0, 0.0549], ["Cl", "8h", 0.3603, 0.8603, 0]], "relaxed_in": "r²SCAN+rVV10", "starting_structure": "a measured one from the Crystallography Open Database"}, "values": {"log_moment_slope_with_log_volume": 5.48, "hydrostatic_bulk_modulus_GPa": 48.3}, "ground_state": {"method": "r²SCAN+rVV10", "program": "dft", "energy_above_hull_meV_per_atom": 0, "magnetic_order": "ferrimagnetic", "kind_of_order_is_decided_in_this_method": false}, "notes_on_the_results": {"notes": ["With 2% less and more volume (steps of 0.02 in ln V), and the shape and atoms relaxed, in the same magnetic order, the pressure changes by +1.01 and −0.92 GPa, which is a bulk modulus of 48.3 GPa. Each 1% of volume changes a by 0.31% and c by 0.37%.", "The integral of the spin density's size, which is 0.09 μB per atom, changes by −11.55% when squeezed and by +10.38% when stretched, so d ln m/d ln V is 5.48. The net moment changes by +0.173 and −0.119 μB per formula unit.", "The remaining notes are on the crystal's structure and ground state.", "The magnetic order is undecided, since the lowest states are too close to rank with confidence. DFT often gives a metal weak moments that the real one lacks, so this one's may not be real."]}, "run_times": {"this_property": ["r²SCAN+rVV10 relaxation in a fixed cell, 5 runs (38 atoms, 100 k-points, spin-polarised): from 5.6 min (3 steps) to 10 min (4 steps) on 16 vCPUs (Intel Xeon), summing to 37 min."]}}